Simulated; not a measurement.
{"formula": "KTlO2", "space_group": "R-3m", "property": "point defect", "of": {"defect": "interstitial K"}, "method": {"name": "DD-RSH-CAM supercell at one k-point, with the atoms held where r²SCAN left them after a search in PBEsol, and corrected for its size", "program": "VASP 6.6.1, with our DFT code for the band gap and the permittivities, and pydefect 0.10.1 for the correction"}, "notes": ["Charges from +1 to −1 were calculated, in a supercell of 64 atoms whose images lie 10.0 Å apart. There, at one mean-value k-point, away from Γ, VASP relaxed six defect structures with PBEsol, and then, with r²SCAN, the best at each charge that the defect held. A relaxation stops, often at its first step in the second functional, once it is predicted to gain under 4 meV more in the first or 8 meV in the second, and that gain is counted. One that runs out of steps may have up to 50 meV left. The size correction (after Kumagai and Oba) uses a static permittivity of 7.9 to 15.1 by axis.", "Only its likeliest places were calculated, so a lower one may have been missed. Only the nearest neighbours are listed, so longer bonds may be left out.", "The remaining notes are on the crystal's structure and ground state.", "The gap in r²SCAN is typically 20 to 30% too narrow, by our tests."], "caution": "Some of these results are doubtful; see the notes after them.", "structure": {"cell": {"a": 3.449, "c": 18.302}, "sites": [["K", "3a", 0, 0, 0], ["Tl", "3b", 0, 0, 0.5], ["O", "6c", 0, 0, 0.232]], "relaxed_in": "r²SCAN", "starting_structure": "a calculated one from the Materials Project"}, "values": {"host_band_gap_eV": 3.0, "stable_charges": [1, 0], "transition_levels": [{"charges": "+1/0", "above_valence_band_eV": 2.97, "below_conduction_band_eV": 0.03, "kind": "shallow donor"}]}, "ground_state": {"method": "r²SCAN", "program": "our DFT code", "energy_above_hull_meV_per_atom": 0, "magnetic_order": "none"}, "notes_on_the_results": {"notes": ["VASP then ran DD-RSH-CAM on two of the defect's structures and on the perfect cell, with the atoms held. Those are the states that were stable in r²SCAN or might become so, and the hybrid hasn't tested any other charge. The valence-band top is the perfect cell's highest level, moved by r²SCAN's step from its k-point to the true top, and the gap of 3.0 eV is DD-RSH-CAM's by our DFT code. These values leave out spin–orbit coupling, which narrows the ground state's gap by 0.05 eV. DD-RSH-CAM's share of exact exchange falls from 100% at short range to 22% at long range, which is the inverse of the crystal's electronic permittivity, and is half way between at 0.4 Å.", "As the Fermi level rises through the gap, the defect's charge goes from +1 to 0. (+1/0) is shallow: no deeper state of its electron was found, and a hydrogen-like model with a calculated band mass of 0.32 free-electron masses binds it by roughly 0.03 eV. No negative state was found to be stable in the gap.", "Counting from the valence-band top, the study from r²SCAN's energies, in HSE06's gap of 2.1 eV, has (+1/0) shallow, about 0.03 eV from the conduction-band bottom by a hydrogen-like model.", "At a charge of +1, it has 4 O at 2.41 to 2.48 Å, 3 K at 2.65 Å and 1 Tl at 2.90 Å.", "In DD-RSH-CAM some of the charge is in a band at a charge of 0, so that state is left out.", "These further numbers aren't settled. A state at a charge of 0 isn't counted, since some of the charge is in a band. If it is counted, then by DD-RSH-CAM's own states, at +1 and 0, (+1/0) lies 0.43 eV inside the conduction band. The energy of so spread an electron depends on the cell. At its one k-point, the perfect crystal's lowest empty level lies 0.76 eV above the conduction-band bottom, and the electron gains up to 0.39 eV by exchange with itself.", "A shallow level's depth isn't the hybrid's own, since the model takes its mass and permittivity from the study in r²SCAN. In our tests on nine oxides of Zn, Cd or main-group metals, DD-RSH-CAM's gap was always wider than the measured one, by 0.7 eV on average. So this gap may be too wide, and levels may lie nearer one edge or both than is given."], "on_the_method": {"known_error": "This sort of defect wasn't checked systematically, but donors' levels deeper than 0.1 eV were 0.4 eV from measured ones on average, and anion vacancies' 0.2 eV."}}, "run_times": {"this_property": ["Our DFT code, r²SCAN DFPT permittivity and Born charges with their ground state (4 atoms, 432 k-points, further k-points of its own for the field's response): 28 s on 4 vCPUs (AMD EPYC).", "Our DFT code, RPA@r²SCAN dielectric matrix at one q-point with its ground state (4 atoms, 16 k-points, 564 empty bands, 150 eV screening cutoff): 4 s on 4 vCPUs (Intel Xeon).", "Our DFT code, DD-RSH-CAM single point (4 atoms, 256 k-points): 12 s on 16 vCPUs (AMD EPYC).", "Our DFT code, r²SCAN single point (4 atoms, 196 k-points): 5 s on 4 vCPUs (AMD EPYC).", "Our DFT code, HSE06 single point (4 atoms, 256 k-points): 10 s on 16 vCPUs (AMD EPYC).", "Our DFT code, r²SCAN single point with band energies (4 atoms, 432 k-points, bands at 4 k-points): 5 s on 4 vCPUs (AMD EPYC).", "Our DFT code, r²SCAN DFPT Γ-point phonons, permittivity and Born charges with their ground state (4 atoms, 432 k-points, further k-points of its own for the field's response): 13 s on 16 vCPUs (AMD EPYC).", "pydefect, finite-size charge corrections, 10 runs: 2 s each on 4 vCPUs, summing to 20 s.", "Its runs, timed or not, include those on the perfect crystal, and the semilocal search for the defect's structures."]}}